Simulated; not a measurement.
{"formula": "Cs2KScCl6", "space_group": "Fm-3m", "property": "large polarons", "method": {"name": "r²SCAN+rVV10, by Fröhlich's model and Feynman's solution of it, from the band masses, the Born charges and the vibrations at Γ, with the response to a field in r²SCAN", "program": "dft", "known_error": "In our tests on six simple semiconductors and halides, the electrons' coupling lay within 20% of the value that follows from measurements in five (listed by Devreese, arXiv:cond-mat/0004497) and was half of it in CuCl (whose measured phonon we took from memory), and holes, edges of d or f bands and compounds of Pb, Bi or Po weren't tested."}, "notes": ["Masses are in electron masses, at the polar phonons' energy from each band edge, and α is the Fröhlich coupling. The model leaves out short-range forces, which can trap a carrier whatever its α.", "The remaining notes are on the crystal's structure and ground state.", "The gap of a halide in r²SCAN+rVV10 is typically 25 to 35% too narrow, by our tests."], "caution": "Some of these results are doubtful; see the notes after them.", "structure": {"cell": {"a": 10.805}, "sites": [["Cs", "8c", 0.25, 0.25, 0.25], ["K", "4a", 0, 0, 0], ["Sc", "4b", 0.5, 0.5, 0.5], ["Cl", "24e", 0.2708, 0, 0]], "relaxed_in": "r²SCAN+rVV10", "starting_structure": "a calculated one from the Materials Project"}, "values": {"electron_frohlich_coupling": null, "electron_polaron_binding_meV": null, "electron_polaron_mass_m_e": null, "hole_frohlich_coupling": null, "hole_polaron_binding_meV": null, "hole_polaron_mass_m_e": null, "mean_longitudinal_polar_phonon_meV": null}, "ground_state": {"method": "r²SCAN+rVV10", "program": "dft", "energy_above_hull_meV_per_atom": 0, "magnetic_order": "none"}, "notes_on_the_results": {"notes": ["A vibration at Γ is imaginary, at 24i cm⁻¹, so the crystal would distort. That vibration's kinetic energy is 100% Cl.", "ε∞ is 2.68. What follows is for the undistorted crystal, and leaves out any vibration that stays imaginary with the long wave's own field. By the others, 1/ε∞ − 1/ε₀, as a mean over directions, is 0.248. The longitudinal polar modes that screen most lie between 8 and 44 meV. One mean stands for them only roughly. Of all this, only ε∞ counts as a value.", "Electrons, at X: the conductivity mass is 2.6, and α uses ⟨√m⟩² = 3.2. Summed over the polar modes, α is 12.90, and with a mean phonon of 19 meV the length √(ħ/2mω) is 8.0 Å. The polaron is bound by 381 meV, and its mass is 3600. With the band's anisotropy, the coupling is taken to add to the polaron's mass as α = 16.91 would in a round band. By direction and band, the masses run from about 1.7 to 18 or more, so one mass stands for them only roughly. The polaron's binding and mass are unsure, since so strongly coupled a carrier may well trap itself and hop, which a large polaron's model doesn't describe. None of these numbers for the electrons counts as a value, since the crystal would distort.", "Holes, at Γ: the conductivity mass is 2.6, and α uses ⟨√m⟩² = 3.0, over 3 bands. Summed over the polar modes, α is 12.50, and with a mean phonon of 19 meV the length √(ħ/2mω) is 8.2 Å. The polaron is bound by 361 meV, and its mass is 1300. The bands' mixing, which is left out, would make the polaron heavier. By direction and band, the masses run from about 1.5 to 29 or more, so one mass stands for them only roughly. The polaron's binding and mass are unsure, since so strongly coupled a carrier may well trap itself and hop, which a large polaron's model doesn't describe. None of these numbers for the holes counts as a value, since the crystal would distort."]}, "run_times": {"this_property": ["r²SCAN+rVV10 finite-difference Γ-point phonons with their ground state (10 atoms, 3×3×3 k-mesh): 17 s on 16 vCPUs (AMD EPYC).", "r²SCAN DFPT permittivity and Born charges with their ground state (10 atoms, 3×3×3 k-mesh, further k-points of its own for the field's response): 21 s on 4 vCPUs (AMD EPYC).", "r²SCAN+rVV10 single point with band energies, 2 runs (10 atoms, 3×3×3 k-mesh): 7 s (bands at 56 k-points) and 7 s (bands at 49 k-points) on 16 vCPUs (AMD EPYC).", "Together these used 9.7 vCPU-minutes."]}}